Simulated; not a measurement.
{"formula": "ZrNi5", "space_group": "F-43m", "property": "relaxed structure and ground state", "method": {"name": "PBE", "program": "dft", "in_general": "The crystal is relaxed with density functional theory in a plane-wave PAW code, using PBE, a GGA functional, with spin. DFT starts from a learned potential's guess (PET-MAD or PET-OMat) where that lies near the starting structure, and from the starting structure too where the guess goes far. A few collinear magnetic orders are tried wherever a moment survives, and the relaxation keeps the starting symmetry unless such an order lowers it. All this is at 0 K, for perfectly ordered crystals, without zero-point energy, spin–orbit coupling, a Hubbard U or long-range dispersion forces."}, "structure": {"cell": {"a": 6.705}, "sites": [["Zr", "4a", 0, 0, 0], ["Ni", "4c", 0.25, 0.25, 0.25], ["Ni", "16e", 0.624, 0.624, 0.624]], "relaxed_in": "PBE", "starting_structure": "a calculated one from the Materials Project", "before_relaxation": {"space_group": "F-43m", "cell": {"a": 6.648}, "sites": [["Zr", "4a", 0, 0, 0], ["Ni", "4c", 0.25, 0.25, 0.25], ["Ni", "16e", 0.6235, 0.6235, 0.6235]]}}, "values": {"volume_Å3_per_atom": 12.56, "density_g_per_cm3": 8.48, "formation_energy_eV_per_atom": -0.331, "band_gap_eV": 0.0, "magnetic_order": "ferromagnetic", "net_spin_moment_μB_per_formula_unit": 0.59, "largest_atomic_spin_moment_μB": 0.28}, "notes_on_the_results": {"notes": ["Relaxed ZrNi₅: space group F-43m, 6 atoms in the primitive cell, 12.56 Å³ per atom, 8.48 g/cm³", "Neighbours: Zr has 16 Ni (12 at 2.78 and 4 at 2.90 Å). Ni1 has 12 Ni at 2.78 Å and 4 Zr at 2.90 Å. Ni2 has 9 Ni (3 at 2.35, 3 at 2.39 and 3 at 2.78 Å) and 3 Zr at 2.78 Å [icosahedron].", "Formation energy: −0.331 eV per atom, from hcp Zr (space group P6_3/mmc) and ferromagnetic fcc Ni (space group Fm-3m).", "Magnetism: ferromagnetic, with a net moment of 0.59 μB per formula unit (μ₀M = 0.091 T). The moments within atomic spheres, whose radii are about 0.4 of each atom's shortest bond and so grow with it, are Ni1 0.28, Ni2 0.10 μB. DFT often gives a metal weak moments that the real one lacks, so these may not be real.", "This is the lowest state found from four collinear starts. On the structure relaxed from parallel spins, rougher runs with fewer k-points give the states these energies in meV per magnetic atom: parallel, 0; no moments, +3.7. With the full k-points, and relaxed only where that promised a gain, the best other state lies 5.4 meV per magnetic atom higher. The atoms that count as magnetic here are 1/5 of the Ni.", "Band gap (PBE): none, so it is a metal. The density of states at the Fermi level, averaged over about 0.1 eV, is 1.16 per eV per atom. Its spin polarisation is 28%, in favour of the minority spin."]}, "run_times": {"this_calculation": ["PBE single point, 8 runs: from 4 s (6 atoms, 5×5×5 k-mesh, spin-polarised) to 42 s (12 atoms, 256 k-points, spin-polarised, light settings) on 4 vCPUs (Intel Xeon), summing to 1.8 min.", "PBE relaxation, 2 runs (6 atoms, 8×8×8 k-mesh, spin-polarised, 6 steps): 13 s each on 4 vCPUs (Intel Xeon).", "PBE single point with band energies (6 atoms, 11×11×11 k-mesh, bands at 108 k-points, spin-polarised): 15 s on 4 vCPUs (AMD EPYC).", "Together these used 9.7 vCPU-minutes."]}}